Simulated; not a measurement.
{"property": "energy of a planar fault", "host": "Sc", "host_structure": "hcp", "fault": "I1 stacking fault on (0 0 0 1)", "series": ["The I1 stacking fault on (0 0 0 1) in hcp crystals", "Planar faults in hcp Sc"], "definition": "The energy is the excess over the perfect crystal, for each unit of the fault's area.", "method": "r²SCAN, with plane waves and PAW, in a periodic cell of 9 atoms with no vacuum, and one fault in its 23 Å. The stacking defines the structure, so none was searched for. The atoms and the cell relaxed along the normal, keeping the threefold symmetry. The plane waves faded out smoothly about a cutoff of 330 eV, with Gaussian smearing of 0.2 eV, and energies are taken to zero width. It was relaxed on 18×18×3 (generalised) k-points, and its energy is on 33×33×6 (generalised). r²SCAN gives the perfect crystal a moment of up to 0.64 μB an atom, though it isn't a magnet, so every run was without spin. PBEsol, RPBE and LDA repeated it as single points on r²SCAN's structures, at 300, 300 and 300 eV. The structures were scaled by 0.983 for PBEsol, 1.009 for RPBE and 0.967 for LDA, which brings the pure host to that functional's own volume. There is no spin–orbit coupling, and no vibration or temperature. Neighbours are listed out to 3.95 Å, or to 1.22 times the nearest one's distance if that is more.", "known_errors": "Against measured intrinsic faults in eight fcc metals, three of them from compilations, the median error was 7% (11 mJ/m²) in r²SCAN, 9% in PBEsol and 21% in RPBE. Other stackings weren't checked, nor any hcp metal but Co. Cells half as long again moved 14 faults' energies by 1.2 mJ/m² (0.5%) on average, and at most by 9 (2.5%). A metal's expansion is an estimate, corrected by the finer mesh's stress and a guessed stiffness, and can differ by 0.05 Å from its relaxed structure's.", "fault_energy_mJ_per_m2": {"r2SCAN": 90.8, "PBEsol": 77.9, "RPBE": 78.1, "LDA": 64.8}, "agreement": "The methods agree on the sign. They span 26, or 33% of their mean size.", "at_the_fault_r2SCAN": {"energy_for_each_cell_of_the_plane_meV": 54.4, "area_of_that_cell_ang2": 9.6, "on_the_coarser_mesh_mJ_per_m2": 90.8, "expansion_along_the_normal_ang": 0.05, "before_relaxing_mJ_per_m2": 94.7, "layers_by_cubic_or_hexagonal_stacking": "hhhhchhhh", "nearest_inequivalent_atoms": [{"element": "Sc", "height_ang": -5.23, "stacking": "hexagonal", "neighbours_ang": "3 Sc at 3.224, 3 Sc at 3.235, 6 Sc at 3.329"}, {"element": "Sc", "height_ang": -2.64, "stacking": "hexagonal", "neighbours_ang": "3 Sc at 3.224, 3 Sc at 3.263, 6 Sc at 3.329"}, {"element": "Sc", "height_ang": 0.0, "stacking": "cubic", "neighbours_ang": "6 Sc at 3.263, 6 Sc at 3.329"}]}, "perfect_crystal_r2SCAN": {"space_group": "P6_3/mmc (194)", "unstrained_cell_to_which_the_indices_refer": {"a_ang": 3.329, "b_ang": 3.329, "c_ang": 5.202, "alpha": 90.0, "beta": 90.0, "gamma": 120.0}, "bulk_modulus_at_fixed_shape_and_sites_GPa": 55, "atoms": [{"element": "Sc", "neighbours_ang": "6 Sc at 3.234, 6 Sc at 3.329"}]}, "structure_r2SCAN": {"space_group": "R-3m (166)", "cell_ang": [[3.329, 0.0, 0.0], [1.664, 2.883, 0.0], [-1.664, 0.961, 23.46]], "atoms_ang": ["Sc 0.000 0.000 -0.025", "Sc 3.329 1.922 2.576", "Sc 1.664 2.883 5.178", "Sc 3.329 1.922 7.767", "Sc 1.664 2.883 10.405", "Sc 1.664 0.961 13.042", "Sc 1.664 2.883 15.631", "Sc 1.664 0.961 18.233", "Sc 1.664 2.883 20.834"]}, "run_times": ["r²SCAN relaxation of the perfect crystal, in the DFT code (2 atoms): 36 s on 8 vCPUs (AMD EPYC).", "r²SCAN relaxation of a fault, with single points of it and of the perfect crystal, in the DFT code (9 atoms): 55 s on 16 vCPUs (AMD EPYC).", "PBEsol search for the perfect crystal's volume, in the DFT code (2 atoms): 21 s on 8 vCPUs (Intel Xeon).", "PBEsol single points on r²SCAN's structures, in the DFT code (9 atoms): 19 s on 16 vCPUs (AMD EPYC).", "RPBE search for the perfect crystal's volume, in the DFT code (2 atoms): 21 s on 8 vCPUs (Intel Xeon).", "RPBE single points on r²SCAN's structures, in the DFT code (9 atoms): 20 s on 16 vCPUs (AMD EPYC).", "LDA search for the perfect crystal's volume, in the DFT code (2 atoms): 22 s on 8 vCPUs (Intel Xeon).", "LDA single points on r²SCAN's structures, in the DFT code (9 atoms): 18 s on 16 vCPUs (Intel Xeon)."]}